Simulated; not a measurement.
{"formula": "Fe3Cr2Sn(PO4)6", "space_group": "P1", "property": "orbital make-up of the electronic states", "method": {"name": "r²SCAN+U (U = 2.5 eV on Fe and 1 eV on Cr), with Löwdin's projections of the states", "program": "our DFT code", "known_error": "In our tests on eleven compounds of Cr to Ni, VASP's U, which acts on other orbitals than our DFT code's, gave the d states 1 to 9 points more of the valence edge, in one made the lowest empty state another band's, and moved the d states' centre up by up to 0.4 eV and the anion's p down by up to 0.6 in the five where those were compared, while another choice of orbitals often changes a share by 10 to 60% of itself."}, "notes": ["Our DFT code projects the states on free atoms' orbitals, made orthogonal by Löwdin's method, and our own script averages over energy, so counts and shares are approximate.", "A shell's centre is the mean energy of the middle 80% of its filled states, over all its element's atoms, and its marks are the means around their 10% and 90% points. Its count includes its share of the bonds, so a formally empty shell has one too.", "Energies are from the Fermi level, and states are counted down to −12 eV, or −17 for Sn 5s. A shell may have gaps between its marks, so its centre is a mean and needn't be a level. Weight in a distant band can pull a mark far out, and the centre too.", "The U lowers the filled states of the shell that it acts on and raises the empty ones, so these figures depend on its size.", "Densities of states are of both spins, and are converged to about 5%, except beside narrow peaks and in dips. Those at the Fermi level are averaged over about 0.1 eV, so beside a steep edge they take in its tail.", "The rest of the states lies in shells that aren't named, such as most elements' outer s, or in no orbital, as between the atoms. Most metals' empty p shells aren't projected on, so their neighbours' counts and shares take in part of that weight.", "These states are calculated without spin–orbit coupling, which would split Sn 5p.", "The remaining notes are on the crystal's structure and ground state.", "r²SCAN+U can choose the wrong magnetic order, or give one to a crystal that really has none.", "With a U, an order of the d orbitals can distort a crystal far more than it really does."], "caution": "Some of these results are doubtful; see the notes after them.", "values": {"filled_shells": {"Fe 3d": {"electrons_per_atom": 5.6, "centre_eV": -7.9, "lower_mark_eV": -9.9, "upper_mark_eV": -4.0}, "Cr 3d": {"electrons_per_atom": 4.1, "centre_eV": -3.43, "lower_mark_eV": -7.1, "upper_mark_eV": -0.9}, "Sn 5s": {"electrons_per_atom": 0.6, "centre_eV": -10.9, "lower_mark_eV": -12.3, "upper_mark_eV": -6.0}, "Sn 5p": {"electrons_per_atom": 0.9, "centre_eV": -8.34, "lower_mark_eV": -11.1, "upper_mark_eV": -5.0}, "P 3p": {"electrons_per_atom": 1.0, "centre_eV": -7.55, "lower_mark_eV": -9.4, "upper_mark_eV": -4.7}, "O 2p": {"electrons_per_atom": 5.0, "centre_eV": -5.3, "lower_mark_eV": -9.2, "upper_mark_eV": -2.9}}, "states_at_the_fermi_level_per_eV_per_atom": 0.22, "mean_states_per_eV_per_atom_in_ranges_from_the_fermi_level": {"−1.5 to 0 eV": 0.018, "−0.3 to 0 eV": 0.088, "0 to 0.3 eV": 0.097, "0 to 1.5 eV": 0.25}, "shares_at_the_fermi_level_percent": {"Cr 3d": 70, "O 2p": 16, "Fe 3d": 5, "P 3p": 1, "the rest": 8}, "states_at_the_fermi_level_per_eV_per_atom_of_its_element": {"Fe 3d": 0.13, "Cr 3d": 2.8, "Sn 5s": 0.005, "Sn 5p": 0.003, "P 3p": 0.015, "O 2p": 0.052}}, "structure": {"cell": {"a": 8.366, "b": 8.449, "c": 8.542, "alpha": 60.73, "beta": 61.06, "gamma": 61.51}, "sites": [["Fe", "1a", 0, 0, 0], ["Fe", "1a", 0.2129, 0.2087, 0.2015], ["Fe", "1a", 0.5011, 0.5004, 0.5025], ["Cr", "1a", 0.3566, 0.3545, 0.3518], ["Cr", "1a", 0.8595, 0.8584, 0.8578], ["Sn", "1a", 0.7157, 0.7125, 0.7069], ["P", "1a", 0.1149, 0.8, 0.386], ["P", "1a", 0.3046, 0.6033, 0.9026], ["P", "1a", 0.4036, 0.1078, 0.8052], ["P", "1a", 0.6013, 0.9123, 0.3121], ["P", "1a", 0.8096, 0.3971, 0.1054], ["P", "1a", 0.907, 0.306, 0.6006], ["O", "1a", 0.0401, 0.8338, 0.2398], ["O", "1a", 0.1053, 0.7588, 0.9201], ["O", "1a", 0.1063, 0.2985, 0.442], ["O", "1a", 0.1852, 0.9589, 0.3367], ["O", "1a", 0.2507, 0.0298, 0.8539], ["O", "1a", 0.2743, 0.6005, 0.4036], ["O", "1a", 0.2982, 0.4447, 0.1007], ["O", "1a", 0.35, 0.5352, 0.7474], ["O", "1a", 0.3679, 0.1773, 0.9556], ["O", "1a", 0.4146, 0.2642, 0.605], ["O", "1a", 0.4395, 0.1098, 0.2988], ["O", "1a", 0.4598, 0.6781, 0.8609], ["O", "1a", 0.5338, 0.7485, 0.3696], ["O", "1a", 0.6084, 0.4099, 0.2616], ["O", "1a", 0.6093, 0.9516, 0.7877], ["O", "1a", 0.6693, 0.8859, 0.4626], ["O", "1a", 0.7493, 0.3492, 0.5326], ["O", "1a", 0.7556, 0.9287, 0.1167], ["O", "1a", 0.7949, 0.5999, 0.9462], ["O", "1a", 0.8558, 0.2457, 0.0314], ["O", "1a", 0.8655, 0.4611, 0.6706], ["O", "1a", 0.9222, 0.1095, 0.7597], ["O", "1a", 0.9616, 0.7839, 0.5872], ["O", "1a", 0.9638, 0.3614, 0.1739]], "relaxed_in": "r²SCAN+U (U = 2.5 eV on Fe and 1 eV on Cr)", "starting_structure": "a calculated one from the Materials Project"}, "ground_state": {"method": "r²SCAN+U", "program": "our DFT code", "energy_above_hull_meV_per_atom": 71, "magnetic_order": "ferrimagnetic", "kind_of_order_is_decided_in_this_method": false}, "notes_on_the_results": {"notes": ["What a shell has below the lowest energy that is counted, as in the 2s bands of N, O and F, is left out, so its count can be short. That limit may run through a band here, so the marks and centres of Sn 5p may depend on it.", "Within 1.5 eV of the Fermi level the density of states, per eV and atom and averaged over about 0.1 eV, is highest (0.75) at +0.65 eV. It stays above half of that from +0.53 to +0.88 eV. Unaveraged, it is under 0.002, as in a gap or a very light band, from about −1.52 to −0.12 eV.", "The remaining notes are on the crystal's structure and ground state.", "The crystal's relaxation began in space group R3 with 36 atoms in the primitive cell, and didn't keep that symmetry.", "The magnetic order is undecided, since the lowest states are too close to rank with confidence.", "The electrons with a U may settle in several states, and this is the lowest that a search found in this cell.", "The ground state's Fermi level lies less than 0.1 eV above a gap of about 1.4 eV, with 1 electron between them for every 36 atoms.", "The crystal comes out as a metal with its U, which suits insulators: a U favours moments, and an order of charges or orbitals that would open a gap can be missed."]}, "run_times": {"this_property": ["Our DFT code, r²SCAN+U single point with density of states (36 atoms, 5×5×5 k-mesh, 10×10×10 k-mesh for the density of states, spin-polarised): 22 min on 16 vCPUs (AMD EPYC)."]}}